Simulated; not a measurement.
{"formula": "Y4Pt2In5", "space_group": "P2/m", "property": "orbital make-up of the electronic states", "method": {"name": "r²SCAN, with Löwdin's projections of the states", "program": "our DFT code", "known_error": "In our tests on 61 crystals, our DFT code and VASP agreed within 0.05 eV on a centre and 1 point on a share nine times in ten, but another choice of orbitals often changes a share by 10 to 60% of itself, and typically moves a centre by 0.1 eV, or by 0.3 for an early metal's d and 0.7 for a metal's p."}, "notes": ["Our DFT code projects the states on free atoms' orbitals, made orthogonal by Löwdin's method, and our own script averages over energy, so counts and shares are approximate.", "A shell's centre is the mean energy of the middle 80% of its filled states, over all its element's atoms, and its marks are the means around their 10% and 90% points. Its count includes its share of the bonds, so a formally empty shell has one too.", "Energies are from the Fermi level, and states are counted down to −12 eV, or −17 for Y 4d, In 5s and In 5p. A shell may have gaps between its marks, so its centre is a mean and needn't be a level. Weight in a distant band can pull a mark far out, and the centre too.", "Densities of states are of both spins, and are converged to about 5%, except beside narrow peaks and in dips. Those at the Fermi level are averaged over about 0.1 eV, so beside a steep edge they take in its tail.", "The rest of the states lies in shells that aren't named, such as most elements' outer s, or in no orbital, as between the atoms. Most metals' empty p shells aren't projected on, so their neighbours' counts and shares take in part of that weight.", "The d shell of Y is wide enough to take in part of the neighbours' states, so its weight in the filled states and at the Fermi level can be too high.", "These states are calculated without spin–orbit coupling, which would split In 5p and Pt 5d."], "values": {"filled_shells": {"Y 4d": {"electrons_per_atom": 2.0, "centre_eV": -2.46, "lower_mark_eV": -5.6, "upper_mark_eV": -0.3}, "Pt 5d": {"electrons_per_atom": 9.0, "centre_eV": -3.6, "lower_mark_eV": -4.7, "upper_mark_eV": -2.3}, "In 5s": {"electrons_per_atom": 1.1, "centre_eV": -5.6, "lower_mark_eV": -7.8, "upper_mark_eV": -2.2}, "In 5p": {"electrons_per_atom": 2.2, "centre_eV": -2.42, "lower_mark_eV": -6.2, "upper_mark_eV": -0.4}}, "states_at_the_fermi_level_per_eV_per_atom": 0.56, "mean_states_per_eV_per_atom_in_ranges_from_the_fermi_level": {"−1.5 to 0 eV": 0.56, "−0.3 to 0 eV": 0.54, "0 to 0.3 eV": 0.55, "0 to 1.5 eV": 0.47}, "shares_at_the_fermi_level_percent": {"Y 4d": 50, "In 5p": 32, "Pt 5d": 4, "In 5s": 3, "the rest": 10}, "states_at_the_fermi_level_per_eV_per_atom_of_its_element": {"Y 4d": 0.77, "Pt 5d": 0.13, "In 5s": 0.038, "In 5p": 0.4}}, "structure": {"cell": {"a": 7.665, "b": 3.611, "c": 9.73, "beta": 94.23}, "sites": [["Y", "2m", 0.2742, 0, 0.5574], ["Y", "2m", 0.3255, 0, 0.1407], ["Pt", "2n", 0.4276, 0.5, 0.3603], ["In", "1b", 0, 0.5, 0], ["In", "2n", 0.0472, 0.5, 0.3178], ["In", "2n", 0.3228, 0.5, 0.8477]], "relaxed_in": "r²SCAN", "starting_structure": "a calculated one from the Alexandria database"}, "ground_state": {"method": "r²SCAN", "program": "our DFT code", "energy_above_hull_meV_per_atom": 61, "magnetic_order": "none"}, "notes_on_the_results": {"notes": ["Within 1.5 eV of the Fermi level the density of states, per eV and atom and averaged over about 0.1 eV, is highest (0.63) at −0.95 eV. Within 1.5 eV of the Fermi level it is lowest (0.41) at +1.00 eV."]}, "run_times": {"this_property": ["Our DFT code, r²SCAN single point with density of states (11 atoms, 200 k-points, 1,134-point k-mesh for the density of states): 44 s on 16 vCPUs (AMD EPYC)."]}}